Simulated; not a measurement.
{"formula": "Zn3WN4", "space_group": "Pmn2_1", "property": "a calculation that gave no result", "of": {"calculation": "a search for hops corrected by DFT", "settings": {"ion": "N", "by": "vacancy", "directions": 1}}, "method": {"name": "a search for hops corrected by DFT, for the crystal as relaxed in r²SCAN", "program": "UPET 0.3.1, and the DFT code"}, "notes": ["The remaining notes are on the crystal's structure and ground state.", "The gap in r²SCAN is typically 20 to 30% too narrow, by our tests."], "structure": {"cell": {"a": 6.514, "b": 5.634, "c": 5.309}, "sites": [["Zn", "2a", 0, 0.1676, 0], ["Zn", "4b", 0.2487, 0.3324, 0.4993], ["W", "2a", 0, 0.83, 0.5], ["N", "2a", 0, 0.1433, 0.6163], ["N", "2a", 0, 0.8292, 0.1498], ["N", "4b", 0.2366, 0.6735, 0.6159]], "relaxed_in": "r²SCAN", "starting_structure": "a calculated one from the Materials Project"}, "ground_state": {"method": "r²SCAN", "program": "dft", "energy_above_hull_meV_per_atom": 0, "magnetic_order": "none"}, "notes_on_the_results": {"notes": ["No barrier is given for N by vacancies, since DFT didn't settle the saddle in 10 steps from the learned potential's structure. The search ran in the learned potential PET-MAD, in a supercell of 64 atoms that repeats every 10.1 Å, with the crystal's lattice held. The vacancy is made by removing N³⁻, against a uniform background charge. A real vacancy may take a lower charge than that. As the potential relaxes it in this supercell, without DFT, the vacancy is lowest at N2. It is 0.07 eV higher at N1 and 0.11 eV higher at N3. In r²SCAN, N1 is the lowest, and N2 is 0.20 eV higher and N3 is 0.28 eV higher. Energies are counted from the vacancy's lowest form, and the potential's values, in the same supercell, are in brackets. Those values and all of the potential's other figures below come from structures that the potential relaxed and DFT didn't. The potential's figures are counted from its own lowest form, which it puts 0.07 eV below the one that is lowest in r²SCAN. The vacancy's hop calculated in r²SCAN is one from N1 to N2, of 3.27 Å, with its saddle at 0.81 eV (2.96). DFT's steps broke off before they had settled the saddle at 0.81 eV, so that energy is only the last step's, and is no result. The potential's own energies, on structures that it relaxed and DFT didn't, give 2.96 eV in this supercell. Taken as they stand, DFT's give a path along a at 0.81 eV. That figure comes from a run that broke down, so it is no result. In the supercell the potential has 2.96 eV for the saddle that limits its own easiest path, and on the same structures, with no atom moved, a second potential, PET-OMat, has 2.49 eV."]}, "run_times": {"this_calculation": ["The learned potential PET-MAD, relaxations and nudged elastic bands for a vacancy's hops, then single points of the smaller cell in PET-OMat (63 atoms, at least 13 paths, minima and saddles relaxed again with 255 atoms): 30 min on 16 vCPUs (AMD EPYC).", "The learned potential PET-MAD, finite-difference Hessian to precondition DFT's steps, 4 runs (63 atoms): 48 to 50 s each on 4 vCPUs (AMD EPYC), summing to 3.2 min.", "r²SCAN single point, 28 runs (63 atoms, 1 k-point, charged cell): 15 to 31 s each on 4 vCPUs (Intel Xeon), summing to 11 min.", "Together these used 9.1 vCPU-hours."]}}